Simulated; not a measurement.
{"material": "amorphous ZrO₂ on InGaP₂", "family": "amorphous insulators on silicon, germanium and other cubic channels", "design": {"channel": "InGaP2", "host": "Zr", "guest": null, "share": 0.4, "nitrogen": 0}, "what": "one periodic stack of amorphous ZrO₂ and InGaP₂(001), with two interfaces", "formula": "Ga24In24Zr42O96P40", "method": "A stack is periodic, with two abrupt interfaces on InGaP₂(001), and has no native oxide, interlayer, hydrogen or fixed charge. Both of the channel's faces end in Ga and In. The insulator has just enough extra anions to take the electrons of the faces' cut bonds. The channel is an unstrained, ordered cell of eight atoms, and not a random alloy. The insulator was melted and quenched between the faces by the learned potential PET-MAD, with every mass set to 25 u, under restraints that keep the channel whole, its back bonds free of anions, the anions apart and the film unpolarised. Then r²SCAN relaxed it for up to about eight steps at one k-point, with the channel's inner planes held, and lined up the two sides by the potentials at their atoms. The insulator's edges are medians over 6 cells of the glass alone, which PET-MAD quenched and r²SCAN relaxed. They are from PBE0 with 1/ε∞ of exact exchange, in one snapshot of PET-MAD's zero-point and 300 K vibrations. The channel's edges are HSE06's at r²SCAN's lattice, with the valence edge raised as spin–orbit coupling raises r²SCAN's. The code is our DFT code, but for the channel's lattice and spin–orbit shift and the glass's ε∞, which are VASP's.", "check_against_measurements": {"summary": "This method failed its check, against internal photoemission from one group on 12 channels and photoemission from seven groups on silicon. Between channels, a change in the insulator's conduction edge over the channel's valence edge was 0.68 eV off (root mean square), where 0.5 was allowed and predicting no change gives 0.70. A change of insulator was 0.69 eV off for electrons, against 0.64, and 0.87 for holes, against 0.92. Without silica, both were about twice as far off as predicting no change. Against internal photoemission, the conduction edges of insulators other than silica lay 0.5 eV too low on silicon, on average, and 0.5 eV too high on germanium. Barriers for holes were 0.7 eV too high on average, and Al₂O₃'s and HfO₂'s on silicon 0.9 to 2.3 eV too high. Nine of the alloy channels weren't compared, SiGe among them. The channel's gap, which the barrier for electrons subtracts, is unchecked, as are the density, the permittivity and the bonds.", "properties": {}}, "caveats": ["The potential feels no long-range field, and it sets where the ions near the interface end up, and so the interface's dipole. Melting eight pairs again in r²SCAN moved their mean barriers by up to 0.7 eV, and the standard errors leave that out.", "A stack has a gap if r²SCAN gives it over 0.3 eV at its one k-point. The others are averaged in, and the mean is unsound if they are the majority.", "By our own rule, a cell is partly crystallised if its cations' strongest Bragg peak is over half a perfect crystal's. Glassy ones have 0.15 to 0.4 of it, and some lie between.", "The hybrid's gaps of these glasses can miss those of real films by about 2 eV either way. Silica's is 9.9 eV against a measured 8.9 (Afanas'ev and Stesmans, 2000)."], "this_stack": {"electron_barrier_ev": 1.016, "hole_barrier_ev": 2.691, "r2scan_gap_at_one_k_point_ev": 2.012}, "mean_of_all_stacks": {"electron_barrier_ev": 1.268, "hole_barrier_ev": 2.438, "percent_with_a_gap": 100.0}, "partly_crystallised": false, "strongest_bragg_peak_of_the_cations": 0.255, "mean_atom_of_the_channel_faces": {"bonds_to_insulator_anions": 2.375, "bonds_to_insulator_cations": 0.188, "bonds_along_the_face": 0.0, "share_with_under_four_bonds": 0.0}, "largest_force_left_ev_angstrom": 0.098, "quench_ps": 13.8, "structure_from_learned_potential": {"lattice_angstrom": [[11.355, 0.0, 0.0], [0.0, 11.355, 0.0], [0.0, 0.0, 30.296]], "sites_fractional": [["Ga", 0.9909, 0.982, 0.4704], ["In", 0.2659, 0.2556, 0.4717], ["Ga", 0.048, 0.5421, 0.4738], ["In", 0.2782, 0.7644, 0.4666], ["Ga", 0.4921, 0.987, 0.4675], ["In", 0.7627, 0.2502, 0.4779], ["Ga", 0.5017, 0.5002, 0.4497], ["In", 0.7572, 0.7666, 0.4788], ["P", 0.1141, 0.3754, 0.4288], ["P", 0.3923, 0.1263, 0.4226], ["P", 0.1187, 0.8743, 0.4238], ["P", 0.3924, 0.6395, 0.4142], ["P", 0.6366, 0.3703, 0.4185], ["P", 0.89, 0.1271, 0.4259], ["P", 0.6233, 0.8747, 0.4226], ["P", 0.8962, 0.6365, 0.4286], ["Ga", 0.0005, 0.2518, 0.3773], ["In", 0.2518, 0.0035, 0.376], ["Ga", 0.0022, 0.7528, 0.376], ["In", 0.2484, 0.4978, 0.3763], ["Ga", 0.5068, 0.2539, 0.3748], ["In", 0.754, 0.0057, 0.3761], ["Ga", 0.5111, 0.7598, 0.3719], ["In", 0.764, 0.5101, 0.3764], ["P", 0.1144, 0.125, 0.3279], ["P", 0.3856, 0.375, 0.3279], ["P", 0.1144, 0.625, 0.3279], ["P", 0.3856, 0.875, 0.3279], ["P", 0.6144, 0.125, 0.3279], ["P", 0.8856, 0.375, 0.3279], ["P", 0.6144, 0.625, 0.3279], ["P", 0.8856, 0.875, 0.3279], ["Ga", 0.0, 0.0, 0.2811], ["In", 0.25, 0.25, 0.2811], ["Ga", 0.0, 0.5, 0.2811], ["In", 0.25, 0.75, 0.2811], ["Ga", 0.5, 0.0, 0.2811], ["In", 0.75, 0.25, 0.2811], ["Ga", 0.5, 0.5, 0.2811], ["In", 0.75, 0.75, 0.2811], ["P", 0.1144, 0.375, 0.2342], ["P", 0.3856, 0.125, 0.2342], ["P", 0.1144, 0.875, 0.2342], ["P", 0.3856, 0.625, 0.2342], ["P", 0.6144, 0.375, 0.2342], ["P", 0.8856, 0.125, 0.2342], ["P", 0.6144, 0.875, 0.2342], ["P", 0.8856, 0.625, 0.2342], ["Ga", 0.0, 0.25, 0.1874], ["In", 0.25, 0.0, 0.1874], ["Ga", 0.0, 0.75, 0.1874], ["In", 0.25, 0.5, 0.1874], ["Ga", 0.5, 0.25, 0.1874], ["In", 0.75, 0.0, 0.1874], ["Ga", 0.5, 0.75, 0.1874], ["In", 0.75, 0.5, 0.1874], ["P", 0.1144, 0.125, 0.1405], ["P", 0.3856, 0.375, 0.1405], ["P", 0.1144, 0.625, 0.1405], ["P", 0.3856, 0.875, 0.1405], ["P", 0.6144, 0.125, 0.1405], ["P", 0.8856, 0.375, 0.1405], ["P", 0.6144, 0.625, 0.1405], ["P", 0.8856, 0.875, 0.1405], ["Ga", 0.0019, 0.0015, 0.0933], ["In", 0.2436, 0.2527, 0.0883], ["Ga", 0.997, 0.4971, 0.0891], ["In", 0.2528, 0.7468, 0.0951], ["Ga", 0.4978, 0.0014, 0.0936], ["In", 0.7491, 0.2519, 0.0933], ["Ga", 0.5011, 0.4936, 0.0945], ["In", 0.7534, 0.7458, 0.0935], ["P", 0.1075, 0.3767, 0.0345], ["P", 0.376, 0.1111, 0.0445], ["P", 0.1281, 0.8807, 0.0489], ["P", 0.3759, 0.6073, 0.0496], ["P", 0.6157, 0.3772, 0.0456], ["P", 0.8775, 0.12, 0.047], ["P", 0.6151, 0.8725, 0.0484], ["P", 0.8713, 0.6152, 0.0426], ["Ga", 0.961, 0.251, 0.9939], ["In", 0.2836, 0.9507, 0.9908], ["Ga", 0.001, 0.755, 0.0118], ["In", 0.2366, 0.5298, 0.988], ["Ga", 0.5022, 0.2385, 0.0053], ["In", 0.7442, 0.9944, 0.9985], ["Ga", 0.4945, 0.7371, 0.0109], ["In", 0.714, 0.5081, 0.9866], ["O", 0.7958, 0.3637, 0.6728], ["Zr", 0.6262, 0.1365, 0.568], ["O", 0.369, 0.0161, 0.9303], ["O", 0.9576, 0.6516, 0.8149], ["O", 0.6176, 0.2222, 0.7709], ["O", 0.5888, 0.652, 0.9684], ["O", 0.1478, 0.7522, 0.8718], ["O", 0.3888, 0.806, 0.9742], ["Zr", 0.2901, 0.7533, 0.7374], ["O", 0.7939, 0.6839, 0.7448], ["O", 0.504, 0.0073, 0.6158], ["Zr", 0.0905, 0.5715, 0.7722], ["O", 0.5912, 0.7829, 0.5199], ["O", 0.919, 0.8678, 0.9792], ["O", 0.3457, 0.1811, 0.6629], ["Zr", 0.4555, 0.3919, 0.9047], ["O", 0.657, 0.5606, 0.6715], ["Zr", 0.0196, 0.7642, 0.641], ["O", 0.5382, 0.5308, 0.5109], ["O", 0.2997, 0.3401, 0.8747], ["O", 0.3338, 0.5466, 0.9295], ["O", 0.3659, 0.0405, 0.8417], ["O", 0.3279, 0.4522, 0.5665], ["O", 0.483, 0.0375, 0.7026], ["O", 0.5868, 0.8785, 0.914], ["Zr", 0.5056, 0.1669, 0.8248], ["O", 0.2366, 0.5152, 0.8153], ["O", 0.4844, 0.3658, 0.6714], ["O", 0.6215, 0.0359, 0.8514], ["Zr", 0.4714, 0.3644, 0.5305], ["O", 0.4606, 0.5673, 0.8638], ["Zr", 0.0149, 0.8323, 0.8227], ["O", 0.029, 0.5422, 0.5352], ["O", 0.0931, 0.6646, 0.9699], ["O", 0.7729, 0.4015, 0.7509], ["O", 0.436, 0.5832, 0.6388], ["O", 0.2145, 0.5808, 0.719], ["Zr", 0.0335, 0.2598, 0.7412], ["O", 0.8012, 0.8426, 0.8079], ["O", 0.5166, 0.3619, 0.8289], ["O", 0.7668, 0.2687, 0.8549], ["O", 0.1324, 0.7458, 0.7772], ["O", 0.9589, 0.1035, 0.6015], ["O", 0.7763, 0.9947, 0.9297], ["O", 0.163, 0.0112, 0.6541], ["O", 0.5097, 0.2788, 0.5929], ["O", 0.3368, 0.2393, 0.5359], ["O", 0.9893, 0.5223, 0.7197], ["O", 0.9946, 0.1378, 0.9514], ["Zr", 0.5332, 0.7055, 0.6682], ["Zr", 0.8186, 0.4004, 0.9043], ["O", 0.1135, 0.1919, 0.8233], ["O", 0.357, 0.6965, 0.7971], ["Zr", 0.8655, 0.4924, 0.5565], ["O", 0.1666, 0.2048, 0.5953], ["O", 0.1515, 0.9532, 0.834], ["Zr", 0.2274, 0.5945, 0.558], ["O", 0.9666, 0.4138, 0.6082], ["O", 0.6229, 0.5566, 0.7909], ["Zr", 0.4514, 0.8772, 0.5587], ["Zr", 0.2763, 0.6229, 0.8695], ["O", 0.2383, 0.4206, 0.6472], ["O", 0.0096, 0.8776, 0.5913], ["Zr", 0.1467, 0.3705, 0.8498], ["O", 0.3421, 0.7221, 0.5521], ["Zr", 0.6864, 0.3838, 0.8092], ["Zr", 0.9714, 0.9775, 0.9305], ["O", 0.7782, 0.1119, 0.5297], ["O", 0.78, 0.6492, 0.5372], ["O", 0.0694, 0.3911, 0.7856], ["O", 0.4294, 0.3324, 0.9645], ["Zr", 0.2692, 0.9178, 0.8844], ["Zr", 0.9183, 0.2519, 0.634], ["O", 0.3733, 0.8987, 0.4947], ["Zr", 0.0876, 0.9559, 0.7119], ["O", 0.9111, 0.1662, 0.6947], ["O", 0.8498, 0.3469, 0.9671], ["Zr", 0.3499, 0.9926, 0.656], ["O", 0.6752, 0.7256, 0.8656], ["O", 0.2501, 0.9362, 0.7463], ["Zr", 0.5362, 0.0546, 0.9195], ["Zr", 0.5303, 0.7089, 0.9081], ["O", 0.5509, 0.7643, 0.6034], ["Zr", 0.2377, 0.0734, 0.7943], ["O", 0.665, 0.835, 0.6893], ["O", 0.1158, 0.5264, 0.8874], ["O", 0.2984, 0.9574, 0.5883], ["O", 0.5965, 0.1204, 0.9761], ["O", 0.3898, 0.8252, 0.6801], ["O", 0.7298, 0.003, 0.6058], ["Zr", 0.6083, 0.6406, 0.5572], ["Zr", 0.6347, 1.0, 0.6677], ["O", 0.1326, 0.6303, 0.6154], ["Zr", 0.9284, 0.1851, 0.8422], ["O", 0.1498, 0.9367, 0.9338], ["O", 0.9255, 0.8094, 0.8862], ["O", 0.9283, 0.8766, 0.6844], ["Zr", 0.0694, 0.4925, 0.6577], ["O", 0.874, 0.8949, 0.502], ["O", 0.9835, 0.3244, 0.8789], ["O", 0.795, 0.4952, 0.843], ["O", 0.539, 0.0195, 0.5266], ["O", 0.7495, 0.2516, 0.6031], ["O", 0.9146, 0.6211, 0.6514], ["Zr", 0.4441, 0.538, 0.7915], ["Zr", 0.8132, 0.8717, 0.7369], ["Zr", 0.7693, 0.6541, 0.8139], ["O", 0.445, 0.6346, 0.7249], ["O", 0.9751, 0.9307, 0.7657], ["O", 0.3805, 0.1745, 0.7733], ["O", 0.6303, 0.1964, 0.6786], ["O", 0.0519, 0.3243, 0.6798], ["O", 0.3941, 0.3893, 0.4706], ["Zr", 0.8682, 0.9887, 0.5622], ["O", 0.142, 0.7938, 0.6884], ["Zr", 0.4633, 0.2208, 0.7133], ["O", 0.6835, 0.4845, 0.5856], ["Zr", 0.7381, 0.9058, 0.8723], ["O", 0.505, 0.2113, 0.8895], ["Zr", 0.3637, 0.4948, 0.6887], ["Zr", 0.8068, 0.5407, 0.7041], ["Zr", 0.0103, 0.6561, 0.9111], ["O", 0.914, 0.0191, 0.862], ["O", 0.8679, 0.5645, 0.925], ["O", 0.7385, 0.0295, 0.7257], ["Zr", 0.3099, 0.2896, 0.607], ["Zr", 0.1318, 0.0351, 0.5847], ["O", 0.3761, 0.7775, 0.884], ["O", 0.0517, 0.0344, 0.524], ["O", 0.6445, 0.4347, 0.921], ["O", 0.6051, 0.2556, 0.5156], ["Zr", 0.7603, 0.2215, 0.7254], ["O", 0.1386, 0.1256, 0.7377], ["O", 0.8465, 0.3859, 0.5098], ["O", 0.8896, 0.2042, 0.7779], ["O", 0.1929, 0.6152, 0.4905], ["Zr", 0.6397, 0.3742, 0.6355], ["O", 0.406, 0.4062, 0.7471]]}, "structure_after_r2scan": {"lattice_angstrom": [[11.355, 0.0, 0.0], [0.0, 11.355, 0.0], [0.0, 0.0, 30.296]], "sites_fractional": [["Ga", 0.984, 0.9802, 0.4709], ["In", 0.2619, 0.2541, 0.471], ["Ga", 0.0406, 0.5377, 0.4737], ["In", 0.2744, 0.758, 0.4707], ["Ga", 0.4871, 0.9861, 0.4673], ["In", 0.7553, 0.2511, 0.4775], ["Ga", 0.4972, 0.4997, 0.4493], ["In", 0.751, 0.7656, 0.4789], ["P", 0.1093, 0.373, 0.4284], ["P", 0.3893, 0.1258, 0.4221], ["P", 0.1157, 0.8701, 0.4259], ["P", 0.3884, 0.6409, 0.4148], ["P", 0.6333, 0.3703, 0.4182], ["P", 0.8868, 0.1274, 0.4263], ["P", 0.6194, 0.8737, 0.4228], ["P", 0.8922, 0.6367, 0.4289], ["Ga", 0.9983, 0.2498, 0.377], ["In", 0.2484, 0.9992, 0.3768], ["Ga", 0.0011, 0.752, 0.3764], ["In", 0.2465, 0.4965, 0.377], ["Ga", 0.5047, 0.2528, 0.3745], ["In", 0.7527, 0.0041, 0.3765], ["Ga", 0.5089, 0.7584, 0.3719], ["In", 0.7629, 0.5092, 0.3764], ["P", 0.1144, 0.125, 0.3279], ["P", 0.3856, 0.375, 0.3279], ["P", 0.1144, 0.625, 0.3279], ["P", 0.3856, 0.875, 0.3279], ["P", 0.6144, 0.125, 0.3279], ["P", 0.8856, 0.375, 0.3279], ["P", 0.6144, 0.625, 0.3279], ["P", 0.8856, 0.875, 0.3279], ["Ga", 0.0, 0.0, 0.2811], ["In", 0.25, 0.25, 0.2811], ["Ga", 0.0, 0.5, 0.2811], ["In", 0.25, 0.75, 0.2811], ["Ga", 0.5, 0.0, 0.2811], ["In", 0.75, 0.25, 0.2811], ["Ga", 0.5, 0.5, 0.2811], ["In", 0.75, 0.75, 0.2811], ["P", 0.1144, 0.375, 0.2342], ["P", 0.3856, 0.125, 0.2342], ["P", 0.1144, 0.875, 0.2342], ["P", 0.3856, 0.625, 0.2342], ["P", 0.6144, 0.375, 0.2342], ["P", 0.8856, 0.125, 0.2342], ["P", 0.6144, 0.875, 0.2342], ["P", 0.8856, 0.625, 0.2342], ["Ga", 0.0, 0.25, 0.1874], ["In", 0.25, 0.0, 0.1874], ["Ga", 0.0, 0.75, 0.1874], ["In", 0.25, 0.5, 0.1874], ["Ga", 0.5, 0.25, 0.1874], ["In", 0.75, 0.0, 0.1874], ["Ga", 0.5, 0.75, 0.1874], ["In", 0.75, 0.5, 0.1874], ["P", 0.1144, 0.125, 0.1405], ["P", 0.3856, 0.375, 0.1405], ["P", 0.1144, 0.625, 0.1405], ["P", 0.3856, 0.875, 0.1405], ["P", 0.6144, 0.125, 0.1405], ["P", 0.8856, 0.375, 0.1405], ["P", 0.6144, 0.625, 0.1405], ["P", 0.8856, 0.875, 0.1405], ["Ga", 0.0012, 0.0028, 0.0931], ["In", 0.2423, 0.2528, 0.088], ["Ga", 0.9975, 0.4972, 0.0897], ["In", 0.2519, 0.7477, 0.0952], ["Ga", 0.4956, 0.0034, 0.0936], ["In", 0.7463, 0.2547, 0.093], ["Ga", 0.5004, 0.4938, 0.0943], ["In", 0.7503, 0.7493, 0.0942], ["P", 0.1034, 0.3764, 0.0337], ["P", 0.3748, 0.112, 0.0438], ["P", 0.1288, 0.8822, 0.0478], ["P", 0.3724, 0.606, 0.0495], ["P", 0.6163, 0.3828, 0.0441], ["P", 0.8746, 0.1208, 0.047], ["P", 0.6112, 0.8736, 0.0482], ["P", 0.8731, 0.6199, 0.0446], ["Ga", 0.9515, 0.2525, 0.9929], ["In", 0.2862, 0.9452, 0.9897], ["Ga", 0.998, 0.7592, 0.0115], ["In", 0.232, 0.5283, 0.988], ["Ga", 0.4982, 0.2452, 0.0048], ["In", 0.7393, 0.9971, 0.9985], ["Ga", 0.4958, 0.732, 0.0114], ["In", 0.7264, 0.5198, 0.9879], ["O", 0.7786, 0.366, 0.6731], ["Zr", 0.6156, 0.1369, 0.5672], ["O", 0.3617, 0.0131, 0.9299], ["O", 0.9395, 0.6529, 0.8145], ["O", 0.6027, 0.2209, 0.7718], ["O", 0.588, 0.649, 0.9684], ["O", 0.1292, 0.7521, 0.8719], ["O", 0.3953, 0.7983, 0.9713], ["Zr", 0.2723, 0.7517, 0.7375], ["O", 0.7695, 0.6826, 0.745], ["O", 0.4903, 0.0055, 0.616], ["Zr", 0.0699, 0.5733, 0.7722], ["O", 0.5808, 0.7824, 0.5195], ["O", 0.9115, 0.8714, 0.9799], ["O", 0.3296, 0.1787, 0.663], ["Zr", 0.4421, 0.3905, 0.9036], ["O", 0.635, 0.5593, 0.6711], ["Zr", 0.0005, 0.7616, 0.6406], ["O", 0.5289, 0.5324, 0.5106], ["O", 0.2807, 0.3401, 0.8757], ["O", 0.3231, 0.5519, 0.9291], ["O", 0.3491, 0.0398, 0.8408], ["O", 0.3193, 0.4538, 0.567], ["O", 0.4683, 0.0381, 0.7025], ["O", 0.5743, 0.8778, 0.9145], ["Zr", 0.4896, 0.1623, 0.825], ["O", 0.2206, 0.513, 0.815], ["O", 0.4609, 0.3656, 0.6677], ["O", 0.6072, 0.0345, 0.8519], ["Zr", 0.4633, 0.366, 0.5303], ["O", 0.4421, 0.5659, 0.8631], ["Zr", 0.9985, 0.8329, 0.8233], ["O", 0.0198, 0.5404, 0.5355], ["O", 0.0812, 0.6643, 0.9689], ["O", 0.753, 0.4023, 0.7513], ["O", 0.409, 0.5896, 0.6393], ["O", 0.197, 0.5786, 0.7195], ["Zr", 0.0165, 0.256, 0.7431], ["O", 0.7813, 0.8416, 0.8081], ["O", 0.4988, 0.3575, 0.829], ["O", 0.751, 0.2653, 0.8553], ["O", 0.117, 0.7461, 0.7777], ["O", 0.947, 0.1058, 0.602], ["O", 0.7638, 0.9938, 0.9292], ["O", 0.1491, 0.0064, 0.6542], ["O", 0.4988, 0.2759, 0.5922], ["O", 0.328, 0.2421, 0.5359], ["O", 0.969, 0.5338, 0.719], ["O", 0.9784, 0.1394, 0.9494], ["Zr", 0.5135, 0.706, 0.6683], ["Zr", 0.7994, 0.3969, 0.9041], ["O", 0.0948, 0.1938, 0.8196], ["O", 0.3391, 0.6941, 0.7975], ["Zr", 0.8563, 0.4932, 0.557], ["O", 0.1585, 0.2038, 0.5955], ["O", 0.1359, 0.9546, 0.8334], ["Zr", 0.2133, 0.5922, 0.5586], ["O", 0.9539, 0.4111, 0.6086], ["O", 0.6038, 0.5533, 0.7926], ["Zr", 0.4384, 0.8781, 0.5583], ["Zr", 0.2601, 0.6233, 0.8687], ["O", 0.2197, 0.4192, 0.6469], ["O", 0.9932, 0.8772, 0.592], ["Zr", 0.13, 0.3697, 0.8493], ["O", 0.3224, 0.7256, 0.5485], ["Zr", 0.6686, 0.3824, 0.8101], ["Zr", 0.9608, 0.9776, 0.9298], ["O", 0.7689, 0.114, 0.5296], ["O", 0.7718, 0.6505, 0.5381], ["O", 0.0493, 0.3945, 0.7848], ["O", 0.4187, 0.3374, 0.9648], ["Zr", 0.2551, 0.9203, 0.8836], ["Zr", 0.9021, 0.252, 0.6349], ["O", 0.3663, 0.9015, 0.4942], ["Zr", 0.0691, 0.9514, 0.7114], ["O", 0.8934, 0.167, 0.6955], ["O", 0.837, 0.3485, 0.9675], ["Zr", 0.3357, 0.9919, 0.656], ["O", 0.6563, 0.723, 0.8664], ["O", 0.2335, 0.9337, 0.746], ["Zr", 0.5303, 0.0557, 0.9204], ["Zr", 0.5094, 0.7114, 0.9112], ["O", 0.5335, 0.7611, 0.6029], ["Zr", 0.2218, 0.0715, 0.7924], ["O", 0.6457, 0.8362, 0.6884], ["O", 0.0996, 0.5257, 0.8873], ["O", 0.2851, 0.9561, 0.5883], ["O", 0.5912, 0.1249, 0.976], ["O", 0.3726, 0.8253, 0.6813], ["O", 0.7171, 0.0027, 0.6055], ["Zr", 0.5992, 0.642, 0.5567], ["Zr", 0.6201, 0.0017, 0.6673], ["O", 0.1158, 0.6291, 0.6155], ["Zr", 0.9117, 0.1826, 0.8426], ["O", 0.1387, 0.9396, 0.9334], ["O", 0.9065, 0.8056, 0.8866], ["O", 0.9099, 0.8738, 0.6846], ["Zr", 0.0524, 0.4923, 0.6583], ["O", 0.865, 0.8955, 0.5023], ["O", 0.968, 0.3219, 0.8785], ["O", 0.7813, 0.4935, 0.843], ["O", 0.5301, 0.0185, 0.527], ["O", 0.736, 0.2501, 0.6043], ["O", 0.8929, 0.6185, 0.6487], ["Zr", 0.4249, 0.5355, 0.7915], ["Zr", 0.7939, 0.8701, 0.7372], ["Zr", 0.7496, 0.6526, 0.8146], ["O", 0.4281, 0.6326, 0.7255], ["O", 0.9566, 0.9262, 0.7655], ["O", 0.3654, 0.1713, 0.7724], ["O", 0.6125, 0.2005, 0.6792], ["O", 0.0326, 0.3278, 0.6828], ["O", 0.3914, 0.3861, 0.4697], ["Zr", 0.8569, 0.9902, 0.5622], ["O", 0.1232, 0.7896, 0.6886], ["Zr", 0.4461, 0.2219, 0.7128], ["O", 0.6684, 0.4819, 0.585], ["Zr", 0.7228, 0.8998, 0.8727], ["O", 0.486, 0.2071, 0.8896], ["Zr", 0.3443, 0.4951, 0.6884], ["Zr", 0.7868, 0.5406, 0.7035], ["Zr", 0.9944, 0.6537, 0.9114], ["O", 0.9051, 0.0144, 0.8613], ["O", 0.8492, 0.5632, 0.9282], ["O", 0.722, 0.0293, 0.7254], ["Zr", 0.3004, 0.2911, 0.607], ["Zr", 0.1196, 0.0353, 0.5854], ["O", 0.3579, 0.7779, 0.8835], ["O", 0.0415, 0.0339, 0.5249], ["O", 0.6278, 0.425, 0.916], ["O", 0.5959, 0.2558, 0.5153], ["Zr", 0.7427, 0.2223, 0.7261], ["O", 0.1196, 0.12, 0.7366], ["O", 0.837, 0.3869, 0.5106], ["O", 0.8708, 0.2042, 0.7786], ["O", 0.1859, 0.6053, 0.4905], ["Zr", 0.6231, 0.3737, 0.6352], ["O", 0.391, 0.4025, 0.7458]]}, "definitions": "The barrier for holes is the channel's valence edge less the insulator's, and that for electrons is the insulator's conduction edge less the channel's. By our own rule, the glass's valence edge passes over one filled level for every 20 anions, which in oxides usually puts it 0.2 to 0.7 eV under the highest, and with nitrogen can put it further. Its conduction edge passes over up to as many empty levels that are spread over fewer than ten atoms.", "run_times": ["r²SCAN and HSE06 on the channel's crystal in our DFT code (8 atoms): 85 s on 16 vCPUs (Intel Xeon).", "melt, quench and vibrations of the glass with PET-MAD, 6 runs (99 atoms): 888 to 1,535 s each on 4 vCPUs (AMD EPYC, Intel Xeon).", "r²SCAN relaxation of the glass in our DFT code, 6 runs (99 atoms): 70 to 394 s each on 16 vCPUs (AMD EPYC, Intel Xeon).", "levels of the glass in our DFT code, once with HSE06 and twice with dielectric-dependent PBE0, 6 runs (99 atoms): 195 to 486 s each on 16 vCPUs (AMD EPYC, Intel Xeon).", "melt and quench of the insulator on the channel with PET-MAD, 10 runs (226 atoms): 668 to 1,276 s each on 16 vCPUs (AMD EPYC, Intel Xeon).", "r²SCAN relaxation of the stack in our DFT code, 10 runs (226 atoms): 157 to 499 s each on 16 vCPUs (AMD EPYC, Intel Xeon)."]}